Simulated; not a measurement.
{"step": "SiFN(CH3)2* → SiN(CH3)2* + F*", "face": "tetragonal MoSi₂(110)", "about": "Part of a network of reactions for the thermal atomic layer deposition of MoSi2 on itself. The slab was cut from the crystal at rev-vdW-DF2's lattice (a = 3.215, c = 7.867 Å), and is 6.8 Å thick, with its lowest 50% of atoms held and Mo and Si outermost. In rev-vdW-DF2 its surface energy is 8% above that of the lowest face that was tried, (112), at chemical potentials midway between those of the film's equilibria with its two neighbouring solids. In rev-vdW-DF2's tests of this slab with Cl, CO and an adatom, a finer k-mesh than the energies' moved an energy of adsorption by up to 0.005 eV (0.2%), a wider cell (where the site was the same) by 0.007 eV (0.3%), and more held layers by 0.04 eV (2.1%), where the percentages are of those energies' mean size. The film is taken to be this form of the crystal, though it may grow in another, or be amorphous.", "method": "Plane-wave PAW DFT in our DFT code. rev-vdW-DF2 made the structures and vibrations, from starts that learned potentials proposed, and r²SCAN+rVV10, optB88-vdW and RPBE are single points on those structures. optB88-vdW is close kin to rev-vdW-DF2, so their agreement shows little, and RPBE has no dispersion, so it binds large fragments too weakly. A star marks what is adsorbed. Each fragment is alone in its cell on a clean face, where a film that grows is crowded and rough. Energies are electronic, with no zero-point energy unless they say so. The slab is Mo28Si56, with its lowest 42 atoms held, in a cell of 1.25 nm² by 25 Å, with a dipole correction. Its k-mesh is 2×2 shifted for structures and 3×3 for energies, which are extrapolated from a Gaussian smearing of 0.2 eV. Each energy had a search for lower electronic states. rev-vdW-DF2's also tested for a magnet, and the other methods have spin only where it found one. Wavenumbers are with the slab held still, so by the reduced mass the stretch of a bond to one of its atoms is too low, by up to about half where that atom is much the lighter. Reactants and products are each at their lowest found, and apart, from runs that aren't among those timed here. Atoms count as bonded within 1.22 times the sum of their covalent radii plus 0.1 Å, and hollows of different stacking aren't told apart.", "search": "The learned potential PET-MAD began 18 scans and 40 guesses with the bonds half made, and refined the lowest, which it also tried at 24 other places. Another learned potential climbed from 32 copies of the lowest tops. DFT tried 2 of the lowest paths, and a lower one may exist. Moves between sites and conformers are taken to be faster than the step. One calculator jumped between all these structures, which is the likely cause of any warning on its trajectory's energy.", "known_errors": ["Against 15 barriers of small molecules on Ru, Rh, Ir and NiAl, derived from measurements (three are those of functionals that match molecular beams, one of them RPBE), the mean absolute error was 0.41 eV (46% of the mean size) in rev-vdW-DF2, 0.50 (55%) in r²SCAN+rVV10, 0.35 (39%) in optB88-vdW and 0.16 (18%) in RPBE. On average rev-vdW-DF2 put the 7 from the gas 0.56 eV (77%) too low, the 5 splittings on the surface 0.29 eV (31%) too low and the 3 recombinations 0.28 eV (22%) too high. In rev-vdW-DF2, 29 differences between them of over 0.2 eV (0.87 on average) were 58% off, and 86% had the right sign. So rev-vdW-DF2 missed our pass mark (0.2 eV and 25%, with differences under 50% off and 85% right in sign). RPBE met it. Trends between faces are barely tested. No measured case had a halogen, a precursor or a large ligand, or was on Mo or a silicide.", "A random 162 steps were searched again on PET-MAD alone, about three times as hard and from another seed. In rev-vdW-DF2 its top was over 0.1 eV lower (about 14% of a typical barrier) in 24, and that much higher in 11. Only 10 of the lower ones were converged saddles that lead to the products, and those were at most 0.5 eV lower.", "As a test of the program alone, VASP made r²SCAN+rVV10 single points on the same structures for 1099 steps of smaller fragments without spin. Its barriers differed from our DFT code's by a mean 0.004 eV (0.6% of their mean size), and by at most 0.03."], "outcome": "The top is a saddle that was converged on DFT's forces, with a negative curvature along its mode. DFT relaxations from its two sides gave the structures before and after it. Those could stop at 0.05 eV/Å, so either may be a shelf and no true minimum.", "top_above_the_reactants_eV": {"rev-vdW-DF2": 0.8, "r²SCAN+rVV10": 0.97, "optB88-vdW": 0.79, "RPBE": 0.94, "range": "0.18 eV, 21% of their mean size (0.18 eV without RPBE)"}, "reaction_energy_eV": {"rev-vdW-DF2": 0.54, "r²SCAN+rVV10": 0.68, "optB88-vdW": 0.52, "RPBE": 0.62, "range": "0.16 eV, 27% of their mean size (0.16 eV without RPBE)", "signs": "agree"}, "rates": {"about": "By transition-state theory, at kT/h over the highest in free energy of the top and the two sides, with no tunnelling, diffusion or count of equivalent paths. Where two fragments meet, a constant is per site, and is to be multiplied by both coverages. The adsorbate's atoms vibrate harmonically on a rigid slab, with imaginary modes and those under 50 cm⁻¹ raised to that, which understates the entropy of what is loosely bound.", "°C": [200, 300, 400], "forward": {"rev-vdW-DF2_zero_point_change_to_the_top_eV": -0.05, "rev-vdW-DF2_prefactor_over_the_top_at_300_°C_per_s": "3.0e+12", "log10_rate_constant_per_s": {"rev-vdW-DF2": [4.4, 5.9, 6.9], "r²SCAN+rVV10": [2.6, 4.3, 5.6], "optB88-vdW": [4.5, 5.9, 6.9], "RPBE": [2.9, 4.6, 5.8], "range": [1.9, 1.6, 1.3], "range_without_RPBE": [1.9, 1.6, 1.3]}}, "backward": {"rev-vdW-DF2_zero_point_change_to_the_top_eV": -0.01, "rev-vdW-DF2_prefactor_over_the_top_at_300_°C_per_s": "2.4e+12", "log10_rate_constant_per_s": {"rev-vdW-DF2": [9.8, 10.2, 10.6], "r²SCAN+rVV10": [9.4, 10.0, 10.3], "optB88-vdW": [9.6, 10.1, 10.4], "RPBE": [9.1, 9.7, 10.1], "range": [0.7, 0.5, 0.5], "range_without_RPBE": [0.4, 0.2, 0.3]}}}, "in_rev-vdW-DF2": {"apart": {"SiFN(CH3)2*": "N to 1 Mo; Si to 2 Mo and 2 Si", "SiN(CH3)2*": "N to 1 Mo; Si to 2 Mo and 2 Si", "F*": "F to 1 Mo"}, "along_the_path": {"before": {"eV_against_the_top_on_the_structures_mesh": -0.78, "parting_Si10–F11_Å": 1.63, "bonded": "N to 1 Mo; Si to 2 Mo and 2 Si"}, "top": {"eV_against_the_top_on_the_structures_mesh": 0.0, "parting_Si10–F11_Å": 1.84, "bonded": "N to 1 Mo; Si to 2 Mo and 2 Si; F to 1 Mo"}, "after": {"eV_against_the_top_on_the_structures_mesh": -0.19, "parting_Si10–F11_Å": 2.63, "bonded": "N to 1 Mo; Si to 1 Mo and 2 Si; F to 1 Mo"}}, "at_the_top": {"bonds_to_the_slab_Å": {"N5–Mo(s)": [2.32], "Si10–Si(s)": [2.3, 2.3], "Si10–Mo(s)": [2.96, 3.03], "F11–Mo(s)": [2.29]}, "own_bonds_Å": {"C1–N5": 1.48, "N5–C6": 1.48, "N5–Si10": 1.91, "Si10–F11": 1.84}, "bader_charge_e": -0.43, "bader_charges_e": {"C1": 0.29, "N5": -1.27, "C6": 0.29, "Si10": 1.05, "F11": -0.84}, "work_function_eV": {"clean": 4.45, "with_it": 4.13}, "d_band_centre_of_the_bonded_atoms_when_clean_eV": -0.11, "largest_move_of_a_slab_atom_Å": 0.18, "wavenumbers_cm-1": "151i 88 128 141 185 185 246 252 282 284 331 352 407 425 508 886 1004 1063 1105 1118 1193 1374 1397 1412 1431 1433 1445 2901 2903 2966 2967 2992 2994", "structure_Å": "C1 0.00 0.00 3.02; H2 -0.29 -1.06 2.99; H3 -0.81 0.60 2.57; H4 0.12 0.31 4.07; N5 1.26 0.20 2.27; C6 2.36 -0.46 3.02; H7 2.37 -0.12 4.07; H8 2.23 -1.55 3.00; H9 3.33 -0.21 2.57; Si10 1.62 2.02 1.84; F11 1.96 3.80 2.19; Mo(s) 1.18 -0.25 0.00; Si(s) 3.03 1.75 0.05; Si(s) 0.21 2.31 0.04; Mo(s) 2.07 4.37 -0.02"}}, "run_times": ["a search for a fragment's poses with the learned potential PET-MAD (95 atoms): 636 s on 16 vCPUs (AMD EPYC).", "a search for a step's saddles with the learned potential PET-MAD (95 atoms): 1,738 s on 16 vCPUs (Intel Xeon).", "rev-vdW-DF2 search for a saddle and its ends in our DFT code, with the learned potential PET-MAD choosing the steps (95 atoms): 2,872 s on 16 vCPUs (Intel Xeon).", "rev-vdW-DF2 relaxation of a slab in our DFT code (84 atoms): 23 s on 16 vCPUs (AMD EPYC).", "rev-vdW-DF2 single point on a slab in our DFT code, with a search for lower electronic states, 3 runs (84 to 95 atoms): 23 to 408 s each on 16 vCPUs (AMD EPYC, Intel Xeon).", "r²SCAN+rVV10 single point on a slab in our DFT code, with a search for lower electronic states, 2 runs (84 to 95 atoms): 89 to 352 s each on 16 vCPUs (AMD EPYC, Intel Xeon).", "optB88-vdW single point on a slab in our DFT code, with a search for lower electronic states, 2 runs (84 to 95 atoms): 34 to 67 s each on 16 vCPUs (AMD EPYC).", "RPBE single point on a slab in our DFT code, with a search for lower electronic states, 2 runs (84 to 95 atoms): 36 to 37 s each on 16 vCPUs (AMD EPYC).", "searches for saddles and their ends with a learned potential, and not DFT (95 atoms): 25 s on one shared H100.", "rev-vdW-DF2 force constants of an adsorbate by finite differences in our DFT code, 2 runs (95 atoms): 423 to 452 s each on 16 vCPUs (Intel Xeon)."]}